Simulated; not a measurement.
{"formula": "LaMgAuGa", "space_group": "F-43m", "property": "Mössbauer parameters", "of": {"nucleus": "197Au"}, "method": {"name": "r²SCAN", "program": "dft", "known_error": "In our tests on ten salts, and no alloy, its splittings missed the measured ones by 0.4 mm/s on average, and by as much where they were small."}, "notes": ["The parameters are for atoms at rest. They are calculated with harder PAW data than usual. Velocities are for the γ ray of 77.3 keV.", "The line was fitted to shifts from −1.47 to +2.45 mm/s, so one outside that range may be further off.", "The values leave out spin–orbit coupling."], "values": {"sites": {"Au": {"isomer_shift_mm_per_s": null, "quadrupole_splitting_mm_per_s": 0}}}, "structure": {"cell": {"a": 7.142}, "sites": [["La", "4a", 0, 0, 0], ["Mg", "4b", 0.5, 0.5, 0.5], ["Au", "4c", 0.25, 0.25, 0.25], ["Ga", "4d", 0.75, 0.75, 0.75]], "relaxed_in": "r²SCAN", "starting_structure": "a calculated one from the Alexandria database"}, "ground_state": {"method": "r²SCAN", "program": "dft", "energy_above_hull_meV_per_atom": 118, "magnetic_order": "none"}, "notes_on_the_results": {"notes": ["At Au the isomer shift comes out as +5.42 mm/s.", "By Löwdin's projections, Au's d orbitals hold 9.65 electrons. These counts move charge from anions to cations, so they compare only between sites with like neighbours, and to about 0.03 electron.", "The isomer shift is against a source in Pt, from the density at the nucleus by a straight line that is fitted to the measured shifts of 12 sites. It misses those by nearly a fifth of their range, so the shift isn't given as a value."]}, "run_times": {"this_property": ["r²SCAN single point with electric field gradients, 2 runs (4 atoms, 800 eV cutoff): 54 s (16×16×16 k-mesh) and 1.7 min (22×22×22 k-mesh) on 4 vCPUs (Intel Xeon).", "r²SCAN single point (4 atoms, 13×13×13 k-mesh): 8 s on 4 vCPUs (AMD EPYC).", "Together these used 11 vCPU-minutes."]}}